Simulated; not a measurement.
{"step": "CH2CHCHCH2* + O* → CH2CHCCH2* + OH*", "face": "Ir(211)", "about": "Part of a network of reactions for the thermal atomic layer deposition of Ir on itself. The slab was cut from the crystal at rev-vdW-DF2's lattice (a = 3.859 Å), and is 8.5 Å thick, with its lowest 50% of atoms held. It has (111) terraces three atoms wide, between (100) steps. In rev-vdW-DF2's tests of this slab with Cl, CO and an adatom, a finer k-mesh than the energies' moved an energy of adsorption by up to 0.008 eV (0.4%), a wider cell (where the site was the same) by 0.009 eV (0.5%), and more held layers by 0.02 eV (1.2%), where the percentages are of those energies' mean size.", "method": "Plane-wave PAW DFT in our DFT code. rev-vdW-DF2 made the structures and vibrations, from starts that learned potentials proposed, and r²SCAN+rVV10, optB88-vdW and RPBE are single points on those structures. optB88-vdW is close kin to rev-vdW-DF2, so their agreement shows little, and RPBE has no dispersion, so it binds large fragments too weakly. A star marks what is adsorbed. Each fragment is alone in its cell on a clean face, where a film that grows is crowded and rough. Energies are electronic, with no zero-point energy unless they say so. The slab is Ir72, with its lowest 36 atoms held, in a cell of 1.09 nm² by 25 Å, with a dipole correction. Its k-mesh is 2×2 shifted for structures and 3×3 shifted for energies, which are extrapolated from a Gaussian smearing of 0.2 eV. Each energy had a search for lower electronic states. rev-vdW-DF2's also tested for a magnet, and the other methods have spin only where it found one. Wavenumbers are with the slab held still, so by the reduced mass the stretch of a bond to one of its atoms is too low, by up to about half where that atom is much the lighter. Reactants and products are each at their lowest found, and apart, from runs that aren't among those timed here. Atoms count as bonded within 1.22 times the sum of their covalent radii plus 0.1 Å, and hollows of different stacking aren't told apart.", "search": "The learned potential PET-MAD began 18 scans and 40 guesses with the bonds half made, and refined the lowest, which it also tried at 24 other places. Another learned potential climbed from 32 copies of the lowest tops. DFT tried 2 of the lowest paths, and a lower one may exist. Moves between sites and conformers are taken to be faster than the step. One calculator jumped between all these structures, which is the likely cause of any warning on its trajectory's energy.", "known_errors": ["Against 15 barriers of small molecules on Ru, Rh, Ir and NiAl, derived from measurements (three are those of functionals that match molecular beams, one of them RPBE), the mean absolute error was 0.41 eV (46% of the mean size) in rev-vdW-DF2, 0.50 (55%) in r²SCAN+rVV10, 0.35 (39%) in optB88-vdW and 0.16 (18%) in RPBE. On average rev-vdW-DF2 put the 7 from the gas 0.56 eV (77%) too low, the 5 splittings on the surface 0.29 eV (31%) too low and the 3 recombinations 0.28 eV (22%) too high. In rev-vdW-DF2, 29 differences between them of over 0.2 eV (0.87 on average) were 58% off, and 86% had the right sign. So rev-vdW-DF2 missed our pass mark (0.2 eV and 25%, with differences under 50% off and 85% right in sign). RPBE met it. Trends between faces are barely tested. No measured case had a halogen, a precursor or a large ligand, or was on Mo or a silicide.", "A random 162 steps were searched again on PET-MAD alone, about three times as hard and from another seed. In rev-vdW-DF2 its top was over 0.1 eV lower (about 14% of a typical barrier) in 24, and that much higher in 11. Only 10 of the lower ones were converged saddles that lead to the products, and those were at most 0.5 eV lower.", "As a test of the program alone, VASP made r²SCAN+rVV10 single points on the same structures for 1099 steps of smaller fragments without spin. Its barriers differed from our DFT code's by a mean 0.004 eV (0.6% of their mean size), and by at most 0.03."], "outcome": "The top is a saddle that was converged on DFT's forces, with a negative curvature along its mode. DFT relaxations from its two sides gave the structures before and after it. Those could stop at 0.05 eV/Å, so either may be a shelf and no true minimum.", "top_above_the_reactants_eV": {"rev-vdW-DF2": 2.16, "r²SCAN+rVV10": 2.24, "optB88-vdW": 2.19, "RPBE": 2.19, "range": "0.08 eV, 4% of their mean size (0.08 eV without RPBE)"}, "reaction_energy_eV": {"rev-vdW-DF2": 0.49, "r²SCAN+rVV10": 0.42, "optB88-vdW": 0.54, "RPBE": 0.63, "range": "0.21 eV, 40% of their mean size (0.12 eV without RPBE)", "signs": "agree"}, "rates": {"about": "By transition-state theory, at kT/h over the highest in free energy of the top and the two sides, with no tunnelling, diffusion or count of equivalent paths. Where two fragments meet, a constant is per site, and is to be multiplied by both coverages. The adsorbate's atoms vibrate harmonically on a rigid slab, with imaginary modes and those under 50 cm⁻¹ raised to that, which understates the entropy of what is loosely bound.", "°C": [200, 300, 400], "forward": {"rev-vdW-DF2_zero_point_change_to_the_top_eV": -0.08, "rev-vdW-DF2_prefactor_over_the_top_at_300_°C_per_s": "6.2e+12", "log10_rate_constant_per_s": {"rev-vdW-DF2": [-9.3, -5.4, -2.7], "r²SCAN+rVV10": [-10.2, -6.2, -3.3], "optB88-vdW": [-9.7, -5.7, -2.9], "RPBE": [-9.7, -5.8, -3.0], "range": [0.9, 0.8, 0.6], "range_without_RPBE": [0.9, 0.8, 0.6]}}, "backward": {"rev-vdW-DF2_zero_point_change_to_the_top_eV": -0.1, "rev-vdW-DF2_prefactor_over_the_top_at_300_°C_per_s": "9.0e+12", "log10_rate_constant_per_s": {"rev-vdW-DF2": [-3.7, -0.8, 1.3], "r²SCAN+rVV10": [-5.4, -2.2, 0.1], "optB88-vdW": [-3.5, -0.6, 1.4], "RPBE": [-2.6, 0.1, 2.1], "range": [2.8, 2.3, 2.0], "range_without_RPBE": [1.9, 1.6, 1.3]}}}, "in_rev-vdW-DF2": {"apart": {"CH2CHCHCH2*": "C to 1 Ir (×4)", "O*": "O to 2 Ir", "CH2CHCCH2*": "C to 1 Ir (×3); C to 2 Ir", "OH*": "O to 2 Ir"}, "along_the_path": {"before": {"eV_against_the_top_on_the_structures_mesh": -1.43, "parting_C6–H7_Å": 1.09, "forming_H7–O11_Å": 3.31, "bonded": "C to 1 Ir (×4); O to 1 Ir"}, "top": {"eV_against_the_top_on_the_structures_mesh": 0.0, "parting_C6–H7_Å": 1.68, "forming_H7–O11_Å": 1.06, "bonded": "C to 1 Ir (×4); O to 1 Ir"}, "after": {"eV_against_the_top_on_the_structures_mesh": -1.22, "parting_C6–H7_Å": 5.54, "forming_H7–O11_Å": 0.98, "bonded": "C to 1 Ir (×3); C to 2 Ir; O to 2 Ir"}}, "at_the_top": {"bonds_to_the_slab_Å": {"C1–Ir(s)": [2.12], "C4–Ir(s)": [2.44], "C6–Ir(s)": [2.05], "C8–Ir(s)": [2.22], "O11–Ir(s)": [1.88]}, "own_bonds_Å": {"C1–C4": 1.46, "C4–C6": 1.43, "C6–C8": 1.42}, "bader_charge_e": -0.62, "bader_charges_e": {"C1": -0.13, "C4": -0.06, "C6": -0.24, "C8": -0.1, "O11": -0.88}, "work_function_eV": {"clean": 5.53, "with_it": 5.18}, "d_band_centre_of_the_bonded_atoms_when_clean_eV": -1.9, "largest_move_of_a_slab_atom_Å": 0.11, "wavenumbers_cm-1": "166i 82 109 158 176 271 311 347 450 483 565 611 705 754 865 879 911 930 958 1011 1054 1089 1104 1304 1358 1402 1435 1972 2966 2981 3040 3057 3086", "structure_Å": "C1 0.00 0.00 2.06; H2 -0.47 -0.75 2.71; H3 1.07 0.15 2.27; C4 -0.75 1.24 1.85; H5 -0.16 2.13 1.60; C6 -2.14 1.41 2.09; H7 -3.17 2.73 2.11; C8 -3.06 0.32 2.08; H9 -4.11 0.51 2.31; H10 -2.73 -0.72 2.23; O11 -4.05 3.26 1.86; Ir(s) -0.25 -0.65 0.06; Ir(s) -2.43 1.07 0.09; Ir(s) -4.56 2.87 0.09"}}, "run_times": ["a search for a fragment's poses with the learned potential PET-MAD (82 atoms): 468 s on 16 vCPUs (Intel Xeon).", "a search for a step's saddles with the learned potential PET-MAD (83 atoms): 1,579 s on 16 vCPUs (AMD EPYC).", "rev-vdW-DF2 search for a saddle and its ends in our DFT code, with the learned potential PET-MAD choosing the steps (83 atoms): 1,302 s on 16 vCPUs (AMD EPYC).", "rev-vdW-DF2 relaxation of a slab in our DFT code (72 atoms): 37 s on 16 vCPUs (AMD EPYC).", "rev-vdW-DF2 single point on a slab in our DFT code, with a search for lower electronic states, 3 runs (72 to 83 atoms): 23 to 404 s each on 16 vCPUs (AMD EPYC).", "r²SCAN+rVV10 single point on a slab in our DFT code, with a search for lower electronic states, 2 runs (72 to 83 atoms): 120 to 215 s each on 16 vCPUs (AMD EPYC).", "optB88-vdW single point on a slab in our DFT code, with a search for lower electronic states, 2 runs (72 to 83 atoms): 48 to 164 s each on 16 vCPUs (AMD EPYC, Intel Xeon).", "RPBE single point on a slab in our DFT code, with a search for lower electronic states, 2 runs (72 to 83 atoms): 37 to 40 s each on 16 vCPUs (AMD EPYC).", "searches for saddles and their ends with a learned potential, and not DFT (83 atoms): 28 s on one shared H100.", "rev-vdW-DF2 force constants of an adsorbate by finite differences in our DFT code, 2 runs (83 atoms): 728 to 1,531 s each on 16 vCPUs (AMD EPYC, Intel Xeon)."]}